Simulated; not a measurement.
{"material": "amorphous SiO₂/largely crystalline HfO₂ with an oxide layer of 50% V and 50% Y, at 3.6×10¹⁴ cations/cm²", "family": "thinner and thicker dipole layers between amorphous silica and largely crystalline hafnia", "design": {"dopant": "V", "codopant": "Y", "share": 50, "cations": 4}, "added_cations_1e14_per_cm2": {"V": 1.81, "Y": 1.81}, "method": "Learned potentials made this structure. NEP89 quenched the two films, and PET-MAD relaxed them, and then, with every mass set to 25 u, melted the middle of the stack at 5000 K, held it at 3200 K for 4.5 ps, cooled it to 1400 K in 9 ps and then to 100 K, and relaxed it. r²SCAN at 500 eV (PAW, Γ point, dipole correction) then relaxed it for up to 12 steps, towards 0.12 eV/Å. Atoms tagged 0 stayed where the potentials put them, and those tagged 2 moved as one body. The undoped stacks' and crystalline oxides' values were calculated beforehand in the DFT code, with the same PAW files. A threshold shift is the vacuum step of a blank, which is the same stack with a layer of HfO₂, less this stack's. The blank's layer has as many cations as this one. What HSE06 adds to the blank is taken from a blank with eight. No cell was tested for whether bonds still join the silica to the hafnia.", "check_against_measurements": "At this dose the method failed its check. With La, Al and Y, mean shifts from the blank were 0.165 V off, where predicting no shift gives 0.166, though the three came out in the measured order. From the stack with no layer, which wasn't the check's zero, they were 0.05 V off. The measured values were interpolated or scaled from other doses, and the other elements and quantities are unchecked at this one. No measured shift was compared for V. Measured with Y alone, in other stacks: −0.14 V for 0.1 nm of its oxide, and −0.22 V for 0.7 nm (Zheng et al., IEEE Transactions on Electron Devices, 2022).", "limits": "There is no silicon channel, gate metal or fixed charge, and the layer was put at the interface by hand. The potentials have no explicit long-range electrostatics. PET-MAD's energies favour large dipoles more than r²SCAN's do, so it probably exaggerates differences between layers. The slab's free faces can set its gap. The melt's height is fixed by an assumed volume for each oxide, which the added thickness mostly repeats.", "note": "This is one small glass. Its step scatters from glass to glass by 0.6 to 1.2 V, depending on the layer, so only the mean of many is a prediction. A state's shares are as the DFT code divides it among the atoms, and another division would give other shares.", "zero_of_the_shifts": "The blank only adds HfO₂ to HfO₂, which should shift nothing, yet its vacuum step lies 0.21 ± 0.05 V from that of the stack with no layer, for an unknown cause. So the zero of these shifts is unsure by about that much, and those from the blank were mostly more negative than the measured ones. This layer's mean shift is negative from the blank and positive from the stack with no layer, so the calculation doesn't show which way it moves a threshold.", "threshold_shift_of_all_cells_V": {"mean": -0.202, "standard_error": 0.075, "cells": 128, "mean_from_the_stack_with_no_layer": 0.011}, "r2SCAN": {"vacuum_step_hafnia_less_silica_eV": -1.61, "slab_gap_eV": 2.703, "highest_filled_state_shares": {"O": 0.95, "Si": 0.0, "Hf": 0.04, "Y": 0.0, "V": 0.0}, "lowest_empty_state_shares": {"O": 0.29, "Si": 0.01, "Hf": 0.03, "Y": 0.0, "V": 0.67}, "threshold_shift_V": 0.147, "largest_force_left_eV_per_angstrom": 0.08, "dopants": {"V": {"effective_coordination_number": 4.16, "oxygen_bond_angstrom": 1.741, "share_of_its_oxygens_on_Si": 0.22, "share_of_its_oxygens_on_Hf": 0.67}, "Y": {"effective_coordination_number": 5.76, "oxygen_bond_angstrom": 2.305, "share_of_its_oxygens_on_Si": 0.5, "share_of_its_oxygens_on_Hf": 0.58}}, "Si_O_Si_bridges": 41, "oxygens_on_one_Si": 14, "O_O_bonds": 0}, "structure_from_the_learned_potentials": {"cell_angstrom": [10.5, 10.5, 28.0], "elements": "O Si O Si O O Si Si O Si O Si O O O O Si O O O O Si Si O O O Si O O O O O Si O O O O Si O O O O Si O O Si Si Si O O O Si O O Si O O O O O O Si Si O O O O O Si Si Si Si O O O O O Hf O Hf O Hf O O O O Hf O O O Hf O O O Hf Hf O O O O O Hf O O O Hf O O O O O Hf Hf Hf Hf Hf Hf O O Hf O O O O Hf Hf O Hf O O Hf O Hf O O O O Hf Hf Hf O O O O Y V O O O O O V Y O O O", "tags": "110001111000001110101000011001101010100010010100000011001001111111111100121211121111221212211211111221221222122112122122212212122222111122121211111111111111", "positions_angstrom": [[0.762, 8.807, 13.975], [6.797, 1.12, 10.564], [5.775, 4.204, 5.512], [0.482, 7.724, 6.156], [7.397, 4.171, 7.522], [2.885, 3.867, 9.978], [5.061, 2.142, 12.694], [5.724, 4.55, 17.778], [4.364, 5.302, 12.822], [7.151, 4.893, 6.075], [1.87, 5.605, 8.391], [2.647, 4.184, 8.401], [4.549, 8.046, 6.413], [10.038, 4.964, 7.387], [6.959, 2.42, 9.594], [6.363, 5.326, 10.773], [6.17, 6.708, 9.877], [0.224, 9.252, 5.611], [7.506, 7.665, 9.704], [6.677, 8.81, 7.526], [5.404, 1.308, 11.355], [1.114, 0.074, 6.064], [10.056, 5.0, 5.756], [2.691, 8.866, 8.317], [0.391, 0.531, 7.432], [2.775, 6.896, 14.11], [2.433, 3.442, 11.474], [0.072, 7.45, 7.731], [1.223, 1.496, 5.282], [0.279, 8.646, 10.082], [1.233, 2.407, 11.277], [8.544, 4.627, 5.251], [1.901, 8.994, 9.749], [0.797, 4.043, 5.275], [3.654, 2.846, 12.334], [3.434, 2.932, 5.567], [6.793, 10.247, 9.704], [5.918, 7.465, 7.044], [4.088, 4.281, 7.666], [10.306, 6.548, 5.273], [2.321, 4.569, 14.949], [8.363, 1.619, 7.617], [0.286, 5.98, 8.412], [6.33, 3.156, 13.136], [2.669, 10.062, 6.117], [5.628, 6.058, 12.111], [9.507, 0.617, 8.239], [7.537, 9.067, 8.872], [5.611, 6.534, 8.337], [2.092, 7.518, 6.104], [8.942, 9.605, 8.344], [4.738, 3.371, 6.469], [7.933, 1.03, 11.687], [10.026, 1.128, 9.704], [7.131, 2.637, 8.007], [1.788, 3.089, 7.529], [10.442, 6.023, 9.979], [5.706, 2.26, 7.24], [6.842, 6.506, 6.107], [6.622, 6.386, 13.299], [1.948, 0.03, 10.291], [0.665, 0.935, 10.866], [2.954, 5.372, 13.608], [5.218, 7.335, 11.093], [1.904, 4.7, 12.469], [2.281, 7.603, 10.622], [5.048, 8.726, 15.149], [0.043, 0.355, 12.224], [10.088, 7.853, 13.424], [0.675, 7.226, 10.805], [1.808, 2.898, 5.891], [3.081, 8.616, 6.751], [7.235, 0.474, 16.881], [2.029, 9.05, 22.745], [1.614, 2.742, 17.681], [5.529, 9.048, 22.741], [5.654, 8.023, 18.994], [0.445, 6.888, 18.594], [0.159, 5.156, 16.817], [3.78, 2.651, 22.307], [0.169, 0.065, 17.072], [3.838, 0.33, 18.322], [8.498, 4.231, 15.294], [3.4, 6.504, 16.927], [3.782, 4.12, 20.916], [7.282, 4.119, 20.925], [3.274, 8.077, 15.666], [2.038, 6.607, 22.689], [8.809, 8.606, 12.807], [0.279, 4.123, 20.928], [7.279, 2.646, 22.311], [8.933, 0.258, 19.023], [5.658, 0.377, 19.136], [9.029, 6.606, 22.696], [3.78, 7.317, 18.758], [0.408, 1.437, 18.535], [6.734, 3.303, 18.034], [7.426, 8.155, 16.78], [1.909, 7.993, 19.124], [2.033, 3.799, 22.737], [7.283, 1.394, 20.725], [5.608, 0.154, 15.377], [3.788, 6.648, 20.73], [0.272, 1.397, 20.73], [1.988, 5.393, 18.924], [5.532, 5.238, 21.213], [0.277, 9.369, 20.931], [7.282, 6.647, 20.734], [8.971, 5.518, 18.999], [3.778, 9.368, 20.924], [9.027, 3.798, 22.745], [8.806, 4.382, 17.346], [2.392, 4.472, 17.097], [3.781, 7.9, 22.317], [8.732, 9.618, 17.211], [0.279, 7.902, 22.324], [9.029, 5.238, 21.22], [1.984, 0.331, 19.124], [5.531, 1.354, 22.677], [7.28, 7.899, 22.321], [3.778, 1.394, 20.725], [9.203, 2.628, 18.123], [7.282, 9.366, 20.926], [5.531, 6.604, 22.69], [8.8, 0.13, 13.169], [0.278, 2.65, 22.315], [8.555, 1.843, 14.324], [5.53, 10.482, 21.208], [0.282, 6.649, 20.739], [9.027, 9.05, 22.749], [2.028, 10.486, 21.214], [5.527, 3.796, 22.737], [7.274, 7.078, 18.561], [0.968, 7.981, 16.543], [4.812, 1.218, 13.973], [9.216, 8.057, 18.538], [2.028, 1.358, 22.681], [9.028, 10.486, 21.214], [7.296, 1.487, 18.628], [2.033, 5.239, 21.215], [9.362, 9.632, 15.279], [9.026, 1.356, 22.688], [9.496, 6.831, 14.537], [5.422, 5.471, 19.083], [7.316, 7.906, 14.551], [7.982, 3.331, 13.83], [3.736, 9.024, 17.564], [4.357, 4.05, 17.141], [6.916, 5.542, 17.119], [0.274, 6.871, 12.327], [2.322, 9.969, 15.497], [0.739, 9.429, 15.69], [0.01, 4.968, 14.36], [9.152, 3.956, 12.849], [7.056, 10.064, 14.133], [4.461, 1.142, 16.732]]}, "structure_after_r2SCAN": {"cell_angstrom": [10.5, 10.5, 28.0], "elements": "O Si O Si O O Si Si O Si O Si O O O O Si O O O O Si Si O O O Si O O O O O Si O O O O Si O O O O Si O O Si Si Si O O O Si O O Si O O O O O O Si Si O O O O O Si Si Si Si O O O O O Hf O Hf O Hf O O O O Hf O O O Hf O O O Hf Hf O O O O O Hf O O O Hf O O O O O Hf Hf Hf Hf Hf Hf O O Hf O O O O Hf Hf O Hf O O Hf O Hf O O O O Hf Hf Hf O O O O Y V O O O O O V Y O O O", "tags": "110001111000001110101000011001101010100010010100000011001001111111111100121211121111221212211211111221221222122112122122212212122222111122121211111111111111", "positions_angstrom": [[0.8, 8.892, 13.811], [6.722, 1.133, 10.511], [5.775, 4.204, 5.512], [0.482, 7.724, 6.156], [7.397, 4.171, 7.522], [2.938, 3.835, 9.948], [5.021, 2.166, 12.623], [5.775, 4.828, 17.468], [4.374, 5.316, 12.752], [7.151, 4.893, 6.075], [1.87, 5.605, 8.391], [2.647, 4.184, 8.401], [4.549, 8.046, 6.413], [10.038, 4.964, 7.387], [6.931, 2.445, 9.58], [6.381, 5.282, 10.693], [6.207, 6.698, 9.856], [0.224, 9.252, 5.611], [7.538, 7.656, 9.687], [6.677, 8.81, 7.526], [5.312, 1.342, 11.263], [1.114, 0.074, 6.064], [10.056, 5.0, 5.756], [2.691, 8.866, 8.317], [0.391, 0.531, 7.432], [2.707, 6.974, 13.848], [2.416, 3.446, 11.416], [0.072, 7.45, 7.731], [1.223, 1.496, 5.282], [0.265, 8.644, 10.079], [1.209, 2.43, 11.214], [8.544, 4.627, 5.251], [1.891, 8.99, 9.746], [0.797, 4.043, 5.275], [3.59, 2.87, 12.35], [3.434, 2.932, 5.567], [6.759, 10.242, 9.682], [5.918, 7.465, 7.044], [4.088, 4.281, 7.666], [10.306, 6.548, 5.273], [2.264, 4.676, 14.762], [8.363, 1.619, 7.617], [0.286, 5.98, 8.412], [6.266, 3.218, 13.013], [2.669, 10.062, 6.117], [5.691, 5.981, 12.06], [9.507, 0.617, 8.239], [7.537, 9.067, 8.872], [5.611, 6.534, 8.337], [2.092, 7.518, 6.104], [8.942, 9.605, 8.344], [4.738, 3.371, 6.469], [7.855, 1.086, 11.626], [10.012, 1.126, 9.699], [7.131, 2.637, 8.007], [1.788, 3.089, 7.529], [10.439, 6.015, 9.979], [5.706, 2.26, 7.24], [6.842, 6.506, 6.107], [6.731, 6.193, 13.245], [1.933, 0.024, 10.291], [0.655, 0.945, 10.847], [2.925, 5.438, 13.431], [5.315, 7.322, 11.119], [1.883, 4.774, 12.292], [2.266, 7.604, 10.631], [5.015, 8.712, 14.842], [0.029, 0.417, 12.22], [10.04, 7.996, 13.362], [0.659, 7.224, 10.801], [1.808, 2.898, 5.891], [3.081, 8.616, 6.751], [7.259, 0.722, 16.648], [2.056, 9.337, 22.47], [1.651, 2.993, 17.474], [5.556, 9.335, 22.466], [5.648, 8.284, 18.755], [0.463, 7.153, 18.316], [0.204, 5.413, 16.616], [3.807, 2.938, 22.032], [0.211, 0.366, 16.795], [3.87, 0.542, 18.091], [8.533, 4.389, 15.095], [3.351, 6.727, 16.65], [3.809, 4.407, 20.641], [7.308, 4.406, 20.65], [3.199, 8.22, 15.332], [2.065, 6.894, 22.414], [8.758, 8.696, 12.699], [0.306, 4.41, 20.654], [7.306, 2.933, 22.037], [8.958, 0.516, 18.752], [5.7, 0.641, 18.88], [9.056, 6.893, 22.422], [3.773, 7.566, 18.467], [0.433, 1.696, 18.29], [6.793, 3.595, 17.752], [7.367, 8.485, 16.553], [1.938, 8.267, 18.842], [2.06, 4.086, 22.462], [7.31, 1.681, 20.45], [5.573, 0.147, 15.297], [3.815, 6.935, 20.456], [0.299, 1.684, 20.456], [2.046, 5.674, 18.686], [5.559, 5.524, 20.938], [0.304, 9.656, 20.656], [7.309, 6.934, 20.459], [8.982, 5.804, 18.751], [3.805, 9.655, 20.649], [9.054, 4.085, 22.47], [8.847, 4.643, 17.12], [2.416, 4.703, 16.871], [3.808, 8.186, 22.043], [8.763, 9.88, 16.952], [0.306, 8.189, 22.05], [9.056, 5.525, 20.946], [2.001, 0.581, 18.861], [5.558, 1.641, 22.402], [7.307, 8.186, 22.046], [3.805, 1.68, 20.45], [9.236, 2.894, 17.894], [7.309, 9.653, 20.652], [5.558, 6.891, 22.416], [8.75, 0.237, 13.106], [0.305, 2.937, 22.04], [8.514, 2.01, 14.169], [5.557, 10.769, 20.933], [0.308, 6.936, 20.464], [9.054, 9.337, 22.474], [2.055, 10.773, 20.939], [5.554, 4.083, 22.463], [7.262, 7.35, 18.302], [1.014, 8.277, 16.359], [4.832, 1.2, 13.872], [9.238, 8.315, 18.243], [2.055, 1.645, 22.407], [9.055, 10.773, 20.94], [7.323, 1.764, 18.356], [2.06, 5.526, 20.94], [9.453, 9.888, 15.04], [9.053, 1.642, 22.413], [9.451, 7.017, 14.513], [5.475, 5.734, 18.788], [7.213, 7.919, 14.383], [7.937, 3.486, 13.653], [3.809, 9.268, 17.219], [4.406, 4.343, 16.827], [6.946, 5.843, 16.807], [0.185, 6.898, 12.322], [2.383, 10.2, 15.169], [0.804, 9.709, 15.464], [-0.029, 5.154, 14.109], [9.097, 4.08, 12.64], [7.05, 10.114, 14.085], [4.501, 1.387, 16.544]]}, "run_times": ["melt and quench of 2 cells with the learned potential PET-MAD, 64 runs (156 atoms): 1,928 to 7,287 s each on 4 vCPUs (AMD EPYC, Intel Xeon).", "r²SCAN relaxation, 128 runs (156 atoms): 80 to 894 s each on 16 vCPUs (AMD EPYC, Intel Xeon).", "HSE06 single point, 4 runs (156 atoms): 507 to 569 s each on 16 vCPUs (AMD EPYC)."]}